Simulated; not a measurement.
{"film": "amorphous ZrO₂", "guest": "La", "method": "Plane-wave PAW DFT in our DFT code, at Γ, in fixed periodic cells with one added atom of the guest. Many starts were proposed by a learned potential, and r²SCAN found every structure here, with a cutoff of 330 eV, coarse grids and a held total spin. Energies are single points at those structures, with a free spin and the program's search for lower electronic states, in r²SCAN, r²SCAN+rVV10 and PBEsol at 570 eV, and in HSE06 and DD-PBE0 at 510 eV. (The cutoffs are smooth, and the program's warnings quote their upper ends, 10% higher.) Another method may prefer another site, spin or path than r²SCAN's. DD-PBE0 is PBE0 with 1/ε∞ of exact exchange, here 0.22. A full shell with a wide gap was tested for a magnetic state only in r²SCAN. There is no spin–orbit coupling, and no thermal or zero-point term. A cell's highest filled and lowest empty Kohn–Sham levels are given where they lie at the guest, shifted for its images, which can put them outside the gap.", "cells": "The film is modelled by 6 periodic cells, with no surface, which were chosen from 12 for a low energy and a wide gap. First the learned potential PET-MAD-S 1.6 quenched them from the melt at a median rate of about 70 K/ps, with springs to keep hot anions from pairing. r²SCAN, in an earlier build of our DFT code, then aged each by keeping whichever of over 100 local disturbances lowered it, and r²SCAN+rVV10 relaxed it to zero stress. This record uses 3 of them.", "check_against_measurements": "We found no measured energy of solution or charge level to check these against. Ten ions' bonds in silica, two silicate glasses and As₂Se₃ were a mean of 3.7% from those in X-ray absorption, and mostly too long, which missed our mark of 3%. The measured ions have compensating charges nearby, which these lack, and six are in a glass of another composition.", "known_errors": "Cells scatter by a median 0.14 eV, and in 10 trials another seed's first search moved the stablest energy by a mean of 0.15 eV (each about 6% of a typical one), and at worst by 0.65 eV. In cells four times as large, 9 energies at charge +1 moved by a mean of 0.02 eV (about 1%), 16 at +2 by 0.10 eV (2%), and 10 at higher charges by 0.25 eV (5%), and at worst by 0.53 eV. About a tenth of charged sites have a potential that is centred away from the guest, and can be further off. VASP's r²SCAN, at the same structures, differed from 21 energies of solution by a mean of 0.04 eV (1.5%). A search twice as hard found a site over 0.1 eV lower for 16 of 81 charges, and ended that much higher for 3. Real films have rarer and deeper sites, and other defects, than a few small cells do, and their density may differ.", "film_alone": {"atoms_in_a_cell": {"O": 72, "Zr": 36}, "density_g_per_cm3": 5.51, "r²SCAN_permittivity_at_Γ_as_a_median_of_three_cells": {"static": 21.48, "optical": 4.61}, "gap_at_Γ_eV": {"r²SCAN": 4.1, "r²SCAN+rVV10": 4.09, "PBEsol": 3.59, "HSE06": 5.17, "DD-PBE0": 5.66}}, "definitions": "An energy of solution is that of moving one atom from its own crystal (fcc La, relaxed in each semilocal method on a dense mesh), or from the vacuum, to the lowest site found in a cell. Any electrons go to or from the middle of that method's gap. A real contact sets another Fermi level, and each eV higher adds the charge × 1 eV, so a negative energy needn't mean that the metal dissolves. A charge is the whole cell's, and needn't be the guest's oxidation state. Its images are corrected by Kumagai and Oba's scheme. Charges from 0 to +3 were tried. A learned potential relaxed over 100 starts in a cell, in its voids and its bonds, and at each charge r²SCAN relaxed the lowest few and some others. In cell 1 r²SCAN also started from low sites found there for Y, Ir and Mo. In cell 2 r²SCAN also started from low sites found there for Mo and Ir. In cell 3 r²SCAN also started from low sites found there for Sn and Ir. The guest replaces no atom, so a slow reaction with the film could end lower. A charge has values only if r²SCAN leaves no loose electron, hole or spin in the film in at least half of the cells, though the film's own bonds may take up or give a pair of electrons. A level under 0 or over the gap lies in a band. Two of the film's atoms count as bonded up to 0.33 Å over their covalent radii's sum, unless both are Si, Ge, B or P and they share two or more N, O or C neighbours. A bond is listed as broken or made only if their distance also changes by over 0.5 Å, and a metal's contacts with metals, Si or Ge aren't listed.", "stablest_charge_at_mid-gap": {"r²SCAN": "+3", "r²SCAN+rVV10": "+3", "PBEsol": "+3", "HSE06": "+3", "DD-PBE0": "+3"}, "its_mean_energy_of_solution_eV": {"from_its_crystal": {"r²SCAN": -6.12, "r²SCAN+rVV10": -6.45, "PBEsol": -5.9}, "from_the_free_atom": {"r²SCAN": -10.05, "r²SCAN+rVV10": -10.66, "PBEsol": -10.64, "HSE06": -10.39, "DD-PBE0": -10.33}}, "references'_moments_μB": {"the_free_atom": {"r²SCAN": 3.0, "r²SCAN+rVV10": 3.0, "PBEsol": 1.0, "HSE06": 1.0, "DD-PBE0": 1.0}}, "methods_agree_on": {"the_sign_from_its_crystal": true, "the_sign_from_the_free_atom": true}, "by_charge": {"+3": {"mean_from_its_crystal_eV": {"r²SCAN": -6.12, "r²SCAN+rVV10": -6.45, "PBEsol": -5.9}, "mean_from_the_free_atom_eV": {"r²SCAN": -10.05, "r²SCAN+rVV10": -10.66, "PBEsol": -10.64, "HSE06": -10.39, "DD-PBE0": -10.33}, "r²SCAN_lowest_sites": {"cell 1": {"from_its_crystal_eV": -5.19, "charge_correction_in_that_eV": 0.7, "film's_bonds_changed": {"broken": {"Zr–O": 5}, "made": {"Zr–O": 5}}, "neighbours_Å": "O 2.31, O 2.37, O 2.37, O 2.40, O 2.47, O 2.58, O 2.65, O 2.98, O 3.07", "guest's_Bader_charge_e": 2.15, "cell's_moment_μB": 0, "atoms_within_3.6_Å_of_the_guest_xyz": "O 1.10 -1.53 1.32; O -1.26 1.82 -0.83; O 1.33 1.18 1.56; O -0.64 -0.23 -2.30; O -1.86 -1.63 0.09; O -1.84 0.62 1.70; O 1.71 1.55 -1.30; O 2.45 -1.11 -1.28; O 0.19 -2.68 -1.48; Zr 1.25 0.55 -3.03; Zr -0.47 -3.31 0.43; Zr 1.50 -0.28 3.05; Zr 0.36 3.20 -1.22; Zr -2.66 0.55 -2.28; Zr -2.48 2.47 0.73"}, "cell 2": {"from_its_crystal_eV": -6.97, "charge_correction_in_that_eV": 0.74, "film's_bonds_changed": {"broken": {"Zr–O": 5}, "made": {"Zr–O": 6}}, "neighbours_Å": "O 2.40, O 2.40, O 2.42, O 2.44, O 2.45, O 2.47, O 3.01, O 3.06, O 3.21", "guest's_Bader_charge_e": 2.2, "cell's_moment_μB": 0, "atoms_within_3.6_Å_of_the_guest_xyz": "O -1.67 -1.43 -0.96; O 0.91 2.13 -0.66; O 1.35 -1.36 -1.48; O -1.32 1.93 0.73; O 2.31 0.40 0.70; O 0.32 -0.23 2.44; O -1.27 0.79 -2.61; O -2.40 -0.42 1.85; O 0.00 -3.21 0.10; Zr -0.71 3.33 -0.64; Zr 1.82 1.00 2.78; O 1.63 0.92 -3.01; Zr 1.91 -2.99 -0.40"}, "cell 3": {"from_its_crystal_eV": -6.19, "charge_correction_in_that_eV": 0.84, "film's_bonds_changed": {"broken": {"Zr–O": 37}, "made": {"Zr–O": 39}}, "neighbours_Å": "O 2.30, O 2.44, O 2.49, O 2.52, O 2.57, O 2.85, O 2.90, O 2.90", "guest's_Bader_charge_e": 2.21, "cell's_moment_μB": 0, "highest_filled_level": {"over_the_film's_valence_edge_eV": -0.35, "share_on_the_guest": 0.0}, "atoms_within_3.6_Å_of_the_guest_xyz": "O 0.29 -2.24 0.41; O -0.05 1.05 2.20; O -1.73 -1.48 -1.01; O -2.43 0.30 0.58; O 1.77 1.50 -1.09; O 2.50 -1.24 -0.61; O 2.47 0.37 1.47; O 0.55 -1.00 -2.67; Zr 2.34 -0.11 -2.37; O -1.65 2.91 0.52; Zr -2.98 -0.06 -1.64; O -1.66 0.92 -2.90"}}}}, "charges_with_no_value": {"0": "In r²SCAN an electron lies in the film, away from the guest, in most or all of the cells.", "+1": "In r²SCAN an electron lies in the film, away from the guest, in most or all of the cells.", "+2": "In r²SCAN an electron lies in the film, away from the guest, in most or all of the cells."}, "doubts": ["Some of these results are doubtful; see the notes after them."], "notes_on_the_results": {"doubts": ["At charge +3, the cells' sites rank quite differently in HSE06 than in r²SCAN, so the mean there is probably too high, and its levels unsure."]}, "run_times": ["the guest's starting places, by geometry alone, 3 runs: 7 to 11 s each on 4 vCPUs (AMD EPYC, Intel Xeon).", "relaxations with a learned potential, and not DFT, 24 runs (109 atoms): 6 to 28 s each on one shared H100.", "relaxations at each charge, in r²SCAN at the searches' cutoff, in our DFT code, 3 runs (109 atoms): 44 to 60 s each on one H200.", "relaxations at each charge, in r²SCAN at the searches' cutoff, in our DFT code, 5 runs (109 atoms): 3 to 372 s each on 4 vCPUs (AMD EPYC, AMD EPYC 9755, Intel Xeon).", "relaxations of the film with the guest taken out, in r²SCAN at the searches' cutoff, in our DFT code, 4 runs (108 atoms): 93 to 558 s each on 4 vCPUs (AMD EPYC 9755, Intel Xeon).", "single points in r²SCAN, with the search for lower states, in our DFT code, 4 runs (108 atoms): 97 to 254 s each on 8 vCPUs (AMD EPYC, AMD EPYC 9755, Intel Xeon).", "single points in r²SCAN, then r²SCAN+rVV10, then PBEsol, with the search for lower states, in our DFT code, 6 runs (108 to 109 atoms): 92 to 168 s each on 8 vCPUs (AMD EPYC, AMD EPYC 9755).", "single points in HSE06, then DD-PBE0, with the search for lower states, in our DFT code, 3 runs (108 atoms): 14 to 18 s each on one H200.", "single points in HSE06, then DD-PBE0, with the search for lower states, in our DFT code (109 atoms): 18 s on one H100.", "single points in HSE06, then DD-PBE0, with the search for lower states, in our DFT code, 2 runs (109 atoms): 194 to 455 s each on 16 vCPUs (AMD EPYC, Intel Xeon).", "the free atom in r²SCAN, in our DFT code (1 atoms): 119 s on 8 vCPUs (AMD EPYC).", "the free atom in r²SCAN+rVV10, in our DFT code (1 atoms): 150 s on 8 vCPUs (AMD EPYC).", "the free atom in PBEsol, in our DFT code (1 atoms): 238 s on 8 vCPUs (AMD EPYC).", "the free atom in HSE06, in our DFT code (1 atoms): 66 s on 8 vCPUs (AMD EPYC).", "the free atom in DD-PBE0, in our DFT code (1 atoms): 129 s on 8 vCPUs (AMD EPYC).", "the guest's own crystal, relaxed in r²SCAN, in our DFT code (1 atoms): 37 s on 8 vCPUs (AMD EPYC).", "the guest's own crystal, relaxed in r²SCAN+rVV10, in our DFT code (1 atoms): 22 s on 8 vCPUs (AMD EPYC).", "the guest's own crystal, relaxed in PBEsol, in our DFT code (1 atoms): 11 s on 8 vCPUs (AMD EPYC)."]}